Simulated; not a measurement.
{"formula": "Mg2PdSn2", "space_group": "C2/m", "property": "Mössbauer parameters", "of": {"nucleus": "119Sn"}, "method": {"name": "r²SCAN", "program": "dft", "known_error": "In our tests its isomer shifts missed 27 measured ones by 0.12 mm/s on average, and its splittings were typically a quarter off, and too large for tin(II)."}, "notes": ["The parameters are for atoms at rest. Velocities are for the γ ray of 23.87 keV. The splitting has the sign of eQVzz, for the excited level's tabulated quadrupole moment Q of −132 mb (Stone, IAEA, INDC(NDS)-0833, 2021). A site's number counts its element's sites in the structure's order.", "The isomer shift is against CaSnO₃ or SnO₂, from the density at the nucleus by a straight line that is fitted to the measured shifts of 27 sites. How well it ranks similar crystals hasn't been tested.", "Spin–orbit coupling is left out, which can move the gradients at and beside Sn. In our tests it moved some heavy elements' by next to nothing, and Bi's in Bi₂Se₃ by over half.", "The remaining notes are on the crystal's structure and ground state.", "r²SCAN puts grey tin, the reference for Sn, about 0.1 eV per atom too far below white tin, the metal (against the real difference in Mehl et al., arXiv:2010.07168). So a metal's formation energy can be about 0.1 eV too high for each Sn atom, as our fit to measured intermetallics also finds, with a wide scatter. That changes its energy above the hull only where elemental Sn is a competing phase."], "caution": "The crystal's structure or ground state is in some doubt; see the notes after the results.", "values": {"sites": {"Sn1": {"isomer_shift_mm_per_s": 1.98, "quadrupole_splitting_mm_per_s": -1.16, "Vzz_1e21_V_per_m2": 13.6, "asymmetry": 0.42, "Vzz_axis": "at 76° to its shortest bond (to Pd)"}, "Sn2": {"isomer_shift_mm_per_s": 2.01, "quadrupole_splitting_mm_per_s": 1.05, "Vzz_1e21_V_per_m2": -12.6, "asymmetry": 0.07, "Vzz_axis": "at 31° to its shortest bond (to Pd)"}}, "mean_isomer_shift_mm_per_s": 1.99}, "structure": {"cell": {"a": 9.77, "b": 4.196, "c": 11.406, "beta": 109.35}, "sites": [["Mg", "4i", -0.0241, 0, 0.3047], ["Mg", "4i", 0.185, 0, 0.1464], ["Pd", "4i", 0.3071, 0, 0.6828], ["Sn", "4i", 0.3401, 0, 0.449], ["Sn", "4i", 0.4559, 0, 0.1067]], "relaxed_in": "r²SCAN", "starting_structure": "a guess, made by putting other elements into a known structure and scaling its cell"}, "ground_state": {"method": "r²SCAN", "program": "dft", "energy_above_hull_meV_per_atom": 71, "magnetic_order": "none"}, "notes_on_the_results": {"notes": ["By Löwdin's projections, Sn1's valence shell holds 1.55 s and 3.10 p electrons, of which the p orbital along the axis of Vzz holds 0.88 electrons, and the two across it 1.11 each on average; Sn2's valence shell holds 1.63 s and 3.61 p electrons, of which the p orbital along the axis of Vzz holds 1.34 electrons, and the two across it 1.13 each on average. These counts move charge from anions to cations, so they compare only between sites with like neighbours, and to about 0.03 electron. In our tests such counts followed large changes of a gradient, but not always those of about 10%. In a few test crystals an s electron was worth about +3.6 mm/s of shift, and a p electron −0.4.", "The remaining notes are on the crystal's structure and ground state.", "The crystal's relaxation moved far from the starting structure.", "Another structure of this formula, one built by analogy with a form of Li₂PdSn₂, in space group I4_1/amd, lies 51 meV per atom below the crystal."]}, "run_times": {"this_property": ["r²SCAN single point with electric field gradients, 2 runs (10 atoms): 26 s (864 k-points) and 56 s (1,920 k-points) on 16 vCPUs (Intel Xeon).", "r²SCAN single point (10 atoms, 432 k-points): 12 s on 16 vCPUs (AMD EPYC).", "Together these used 25 vCPU-minutes."]}}